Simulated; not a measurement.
{"formula": "KNa3Cu2P2", "space_group": "Pm", "property": "effective masses", "method": {"name": "r²SCAN without spin–orbit coupling or phonons, as the bare bands' conductivity masses, averaged over each edge's carriers at 300 K", "program": "The DFT code and BoltzTraP2 26.3.1", "known_error": "In our tests against HSE06 with spin–orbit coupling, r²SCAN's mean masses were 8% off for the electrons of 12 semiconductors and 13% off for the holes of nine, which were mostly too light."}, "notes": ["A carrier's mass is the harmonic mean over directions.", "The distance to the next band is the least at one k-point, among the states within 0.1 eV of the edge.", "Coordinates of k are in the reciprocal axes of the conventional cell."], "structure": {"cell": {"a": 5.546, "b": 5.277, "c": 5.972, "beta": 103.94}, "sites": [["K", "1a", 0, 0, 0], ["Na", "1a", 0.3582, 0, 0.6699], ["Na", "1b", 0.0891, 0.5, 0.3703], ["Na", "1b", 0.7329, 0.5, 0.6896], ["Cu", "2c", 0.553, 0.2529, 0.1894], ["P", "1a", 0.7849, 0, 0.4536], ["P", "1b", 0.317, 0.5, 0.923]], "relaxed_in": "r²SCAN", "starting_structure": "a calculated one from the Open Quantum Materials Database"}, "values": {"electron_mass_mₑ": 0.29, "electron_masses_by_direction_mₑ": {"along b": 0.14, "at 5° from the normal to the ab plane": 0.46, "at 5° from a": 1.0}, "electron_density_of_states_mass_mₑ": 0.39, "effective_density_of_conduction_states_at_300_K_per_cm3": 6.1e+18, "conduction_bottom_at": "Γ", "distance_to_the_next_conduction_band_eV": 0.59, "hole_mass_mₑ": 1.1, "hole_masses_by_direction_mₑ": {"along b": 0.56, "at 3° from c": 1.4, "at 3° from the normal to the bc plane": 3.5}, "hole_density_of_states_mass_mₑ": 1.9, "effective_density_of_valence_states_at_300_K_per_cm3": 6.8e+19, "valence_top_at": "zone-boundary point k = (0.5, 0, −0.5)", "distance_to_the_next_valence_band_eV": 0.03}, "ground_state": {"method": "r²SCAN", "program": "dft", "energy_above_hull_meV_per_atom": 27, "magnetic_order": "none"}, "notes_on_the_results": {"notes": ["The remaining notes are on the crystal's structure and ground state.", "At its size, the gap in r²SCAN is typically 20 to 40% too narrow, by our tests, and can be under half the real one."]}, "run_times": {"this_property": ["r²SCAN single point with band energies (8 atoms, 126 k-points, bands at 102 k-points): 37 s on 4 vCPUs (Intel Xeon).", "r²SCAN single point with band energies, 4 runs (8 atoms, 126 k-points): from 14 s (bands at 294 k-points) to 22 s (bands at 320 k-points) on 16 vCPUs (Intel Xeon), summing to 66 s.", "BoltzTraP2, band interpolation and Boltzmann transport (8 atoms, 3 bands, 610 irreducible k-points): 9 s on 4 vCPUs (AMD EPYC).", "Together these used 21 vCPU-minutes."]}}